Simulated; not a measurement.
{"formula": "MnPt5", "space_group": "C2/m", "property": "magnetic moments under pressure", "method": {"name": "r²SCAN, from cells of slightly less and more volume with the shape and atoms relaxed, at 0 K", "program": "dft", "known_error": "In our tests of r²SCAN on three strongly magnetic metals, the net moment's fall with pressure was within 12% of the measured one in two of them, but three times too small in YFe₂, and in 29 crystals whose d ln m/d ln V was 1 or more, another meta-GGA found no magnetic order in half, and typically differed by a factor of two in the rest."}, "notes": ["The values leave out spin–orbit coupling.", "The remaining notes are on the crystal's structure and ground state.", "A non-collinear magnetic order, of which none was calculated, may be lower.", "r²SCAN can give a metal moments that are too large, or that the real one lacks, and can choose the wrong order."], "caution": "The crystal's structure or ground state is in some doubt; see the notes after the results.", "values": {"log_moment_slope_with_log_volume": 0.43, "hydrostatic_bulk_modulus_GPa": 236}, "structure": {"cell": {"a": 4.793, "b": 8.395, "c": 4.792, "beta": 109.63}, "sites": [["Mn", "2a", 0, 0, 0], ["Pt", "2d", 0, 0.5, 0.5], ["Pt", "4g", 0, 0.3351, 0], ["Pt", "4h", 0, 0.1659, 0.5]], "relaxed_in": "r²SCAN", "starting_structure": "a calculated one from the Alexandria database"}, "ground_state": {"method": "r²SCAN", "program": "dft", "energy_above_hull_meV_per_atom": 42, "magnetic_order": "antiferromagnetic"}, "notes_on_the_results": {"notes": ["With 2% less and more volume (steps of 0.02 in ln V), and the shape and atoms relaxed, in the same magnetic order, the pressure changes by +4.97 and −4.47 GPa, which is a bulk modulus of 236 GPa. Each 1% of volume changes a by 0.32%, b by 0.37% and c by 0.32%, and the angles too.", "The integral of the spin density's size, which is 0.80 μB per atom, changes by −0.89% when squeezed and by +0.85% when stretched, so d ln m/d ln V is 0.43.", "The remaining notes are on the crystal's structure and ground state.", "The crystal lies 42 meV per atom above another structure of this formula, one from Alexandria in space group Cmmm.", "In its magnetic order, a distortion shifts atoms by up to 0.02 Å, which is averaged out in the structure that is given."]}, "run_times": {"this_property": ["r²SCAN relaxation in a fixed cell, 9 runs (24 atoms, 240 k-points, spin-polarised): from 62 s (1 step) to 2.7 min (3 steps) on 16 vCPUs (AMD EPYC), summing to 17 min."]}}